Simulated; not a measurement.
{"what": "One Ar atom of 75 eV hits bare W(110), along the normal, as an ion from a plasma would", "aimed_at": "a point 0.1 Å from the highest W atom", "series": "Other records change one of the energy, the projectile, the angle, the aim and the surface.", "method": "Born–Oppenheimer dynamics on r²SCAN forces from plane-wave PAW DFT in VASP, at a cutoff of 400 eV, with the PAW files W_sv_GW and Ar_GW, the Γ point, Gaussian smearing of 0.2 eV and no dipole correction. Our script moved the atoms by velocity Verlet, with a varying time step. The slab was relaxed in r²SCAN, to forces of 0.03 eV/Å, and starts at rest, with no thermal or zero-point motion. The Ar arrives as a neutral atom with 75 eV far from the surface, and stands for an ion that has been neutralised on its way in. The atoms at the slab's back are on weak springs, with friction and a mass of at least 16 daltons, so that they take up the shock as a deep solid would. Atoms over 5.4 Å to the side of the first contact have a weaker friction, which takes up what would have spread sideways, unless the projectile has touched them or they're off their sites. Spin-polarised states are tried as atoms come loose, but only for H and for those with two or more unpaired electrons when free, and not always for fast ones, which can be taken out from 1 Å beyond a bond's length. If a trial's state is lower, and the atom or group that gains the moment is loose, that gets the difference back as motion, having been pulled back by too high a state. Otherwise the difference is lost. Whatever comes clear of the slab is taken out of the cell, and its energy is corrected for the rest of its way by calculating it and the slab apart. The run ends 60 fs after the last atom had 1 eV or was on its way out, or at a limit of time or steps. It goes on for up to 510 fs after the hardest collision while a halogen, or a projectile heavier than He, is driven in and most of the energy is potential, since it may then rebound. If a bond has changed, an atom other than H is over 2 Å from its place, or the slab has gained or lost an atom, it's then relaxed with its back held, which is a sudden quench.", "surface": "The slab was cut from the bulk crystal, with 5 atomic layers. The lowest 2 are held at the bulk's places. For this impact it was repeated sideways, to 2.17 times the area. The cell is W₁₃₀, over 184 Å², and 8.9 Å thick. Here only 26 atoms count as its back, and the rest are free.", "known_errors": "This is one trajectory, and no yield or mean. The first collision changes smoothly with the aim and the energy, but what leaves and what damage stays can change wholly with a shift of a few tenths of an Å, as a real surface's vibrations would bring. The surface is undamaged, where one under a plasma is soon disordered. The electrons stay in their ground state, so an ion's neutralisation energy and any heating of the electrons are left out. The usual cells' sizes and frictions were tested with the learned potential NEP89 and a ZBL repulsion, on 780 impacts of Ar at 25 to 75 eV on 13 surfaces, against cells of about 800 to 1,500 atoms, which for the amorphous ones were wider but no deeper. The projectile's fate was the same in 97%, and the energy that it kept differed by a mean 0.4% of the impact's. Where either cell lost an atom off its top, both lost as many in about 70%. The counts of broken bonds differed by 28% of their mean. In r²SCAN this method passed our check against measured scattering and trapping of noble gases on Pt and W, which doesn't test damage or sputtering. For Xe of 4 to 14 eV on Pt(111), the 89 of 96 trajectories that left at the measured angles lost a mean 47% of their energy, against 53% measured at 800 K (Rettner, Barker and Bethune, Phys. Rev. Lett. 67, 2183 (1991), read off a later replot). Their mean error was 11% of the loss, and 34% of its larger changes, of which 94% had the right sign. That met the mark that we had set beforehand. Of He atoms of 8, 15 and 25 eV on W(100), in a narrower cell of 64 atoms with the c(2×2) reconstruction, 0 of 32, 4 of 32, 9 of 32 weren't reflected, which a thin slab and a short run overstate, against 1%, 6%, 20% measured (van Gorkum and Kornelsen, Radiat. Eff. 52, 25 (1980)). That met the mark that we had set beforehand.", "doubts": ["Some of these results are doubtful; see the notes after them."], "depths": "Depths count down from the host's top, which is the highest atom of its own elements in the slab at rest, outside any loose molecule, and are negative above that. Bonds are judged by distance.", "first_atoms_near_the_line_of_flight_in_r²SCAN": [{"atom": "W", "depth_Å": 0.0, "off_the_line_by_Å": 0.1, "bonded_to": "10 W", "its_shortest_bond_Å": 2.67, "Bader_charge_e": -0.06}, {"atom": "W", "depth_Å": 2.15, "off_the_line_by_Å": 1.48, "bonded_to": "14 W", "its_shortest_bond_Å": 2.67, "Bader_charge_e": 0.05}, {"atom": "W", "depth_Å": 2.15, "off_the_line_by_Å": 1.68, "bonded_to": "14 W", "its_shortest_bond_Å": 2.67, "Bader_charge_e": 0.05}, {"atom": "W", "depth_Å": 4.4, "off_the_line_by_Å": 0.1, "bonded_to": "14 W", "its_shortest_bond_Å": 2.74, "Bader_charge_e": 0.01}], "outcome_in_r²SCAN": "The Ar is reflected, and keeps 34.79 eV (46.4% of its energy). Nothing else leaves within 703 fs. Once relaxed, atoms of the slab that have moved by over 1 Å: 2 W (the deepest began 2.2 Å beneath the host's top), of which 1 took a like atom's place. The furthest move is 2.85 Å. Bonds between its remaining atoms that are broken: 13 W–W. New ones: 4 W–W (2.71 to 3.19 Å).", "the_trajectory_in_r²SCAN": {"fs": 703, "steps": 171, "the_projectile's_greatest_depth_Å": -1.15, "its_closest_approaches_Å": {"W": 1.23}, "what_came_clear": [{"what": "Ar", "through": "the top", "clear_after_fs": 44, "kinetic_energy_far_away_eV": 34.79, "degrees_from_the_normal": 13, "turned_by_degrees": 167, "cost_of_the_rest_of_its_way_when_taken_out_eV": 0.03}], "greatest_kinetic_energy_of_one_of_the_slab's_atoms_eV": {"W": {"in_the_trajectory": 38.63, "from_a_head-on_collision_of_two_free_atoms": 43.99}}, "where_the_energy_is_at_the_end_eV": {"the_motion_of_all_that_left": 34.79, "the_motion_of_all_that_stayed": 8.24, "potential_energy": 10.72, "taken_up_by_friction": 21.92, "lost_in_changes_of_electronic_state": 0.0, "lost_by_the_total's_error": -0.68}, "some_steps": {"columns": ["fs", "the projectile's depth, Å", "its kinetic energy, eV", "its nearest atom, Å", "the slab's kinetic energy, eV", "the potential energy, eV"], "rows": [[0.7, -4.27, 75.02, "W 4.27", 0.0, -0.03], [4.1, -3.62, 75.0, "W 3.62", 0.0, -0.03], [7.5, -2.97, 74.88, "W 2.97", 0.0, 0.09], [10.9, -2.32, 74.0, "W 2.32", 0.0, 0.95], [14.4, -1.67, 63.41, "W 1.68", 0.07, 11.31], [18.5, -1.17, 3.38, "W 1.23", 9.33, 62.87], [21.7, -1.3, 19.69, "W 1.52", 33.37, 21.8], [27.2, -1.95, 33.69, "W 2.53", 37.9, 3.93], [32.3, -2.58, 34.61, "W 3.49", 33.12, 7.82], [37.3, -3.21, 34.82, "W 4.01", 27.05, 13.7], [42.3, -3.85, 34.83, "W 4.50", 23.21, 17.53], [86.8, null, null, null, 17.06, 23.68], [673.2, null, null, null, 7.94, 11.61]]}}, "the_hardest_collision": {"about": "The step with the greatest force on the projectile, before anything had left. Its potential energy counts from the slab at rest and the projectile far away, and is a single point in each method on r²SCAN's structures. ", "fs": 18.5, "depth_Å": -1.17, "nearest_atom": "W", "distance_Å": 1.23, "r²SCAN_force_eV_per_Å": 240.5, "the_projectile's_kinetic_energy_eV": 3.38, "potential_energy_eV": {"r²SCAN": 62.87, "r²SCAN+rVV10": 62.67, "PBEsol": 61.63, "RPBE": 63.8}, "the_methods'_spread": "2.17 eV, which is 3% of the impact's energy"}, "afterwards": {"about": "The slab was relaxed in r²SCAN to forces of 0.03 eV/Å, which can leave a few tenths of an eV of strain. The lasting energy is that of this slab, and of each atom or group that was taken out, relaxed and at rest, over the untouched slab's and the free projectile's. The other methods' are single points on r²SCAN's structures. One k-point couples the damage to its periodic images, so each method's value includes +0.13 eV, by which a shifted 2×2 mesh changes r²SCAN's on the same structures.", "lasting_energy_eV (negative is downhill)": {"r²SCAN": 4.73, "r²SCAN+rVV10": 4.94, "PBEsol": 4.76, "RPBE": 4.08}, "methods_on_its_sign": "they agree", "starting_places_with_no_like_atom_within_1_Å": "1 W", "the_furthest_moves_of_over_1_Å": ["W from -0.09 -0.03 0.00 to -1.04 1.96 1.80", "W from -1.52 -0.71 -2.15 to -0.14 0.02 0.06"]}, "starting_structure": {"about": "36 atoms at and beneath the first contact, relaxed in r²SCAN. All places are in Cartesian Å, with x and y from the aim, and z from the host's top. The line of flight crosses x = y = 0 at z = 0.00.", "cell": [[8.579, -10.784, 0.0], [13.821, 4.044, 0.0], [0.0, 0.0, 22.9]], "atoms": ["W -0.09 -0.03 0.00", "W 2.29 -1.38 0.00", "W 0.38 2.66 0.00", "W -0.57 -2.73 0.00", "W -2.48 1.31 0.00", "W 2.77 1.31 0.00", "W -2.95 -1.38 0.00", "W 1.81 -4.08 0.00", "W -2.00 4.01 0.00", "W 5.15 -0.03 0.00", "W 3.24 4.01 0.00", "W -3.43 -4.08 0.00", "W -5.34 -0.03 0.00", "W 4.67 -2.73 0.00", "W 0.86 5.36 0.00", "W 1.34 0.64 -2.15", "W -1.52 -0.71 -2.15", "W 0.86 -2.06 -2.15", "W -1.05 1.99 -2.15", "W 3.72 -0.71 -2.15", "W 1.81 3.34 -2.15", "W -2.00 -3.40 -2.15", "W -3.91 0.64 -2.15", "W 4.20 1.99 -2.15", "W 3.24 -3.40 -2.15", "W -0.57 4.68 -2.15", "W 0.38 -4.75 -2.15", "W -3.43 3.34 -2.15", "W -4.38 -2.06 -2.15", "W -0.09 -0.03 -4.40", "W 2.29 -1.38 -4.40", "W 0.38 2.66 -4.40", "W -0.57 -2.73 -4.40", "W -2.48 1.31 -4.40", "W 2.77 1.31 -4.40", "W -2.95 -1.38 -4.40"]}, "notes_on_the_results": {"doubts": ["The run reached its limit of time at 703 fs, while an atom was still fast or loose or might rebound, so more might yet have happened."]}, "run_times": ["r²SCAN relaxation in VASP, 2 runs (130 atoms): 6,508 to 8,967 s each on 32 vCPUs (AMD EPYC).", "single points of a free atom or molecule in VASP, in several spin states (r²SCAN) (1 atoms): 32 s on 16 vCPUs (AMD EPYC).", "a leg of a r²SCAN trajectory in VASP, 4 runs (131 atoms): 6,300 to 12,368 s each on 32 vCPUs (AMD EPYC, Intel Xeon).", "single points in VASP (r²SCAN, r²SCAN+rVV10, PBEsol, RPBE), 3 runs (130 to 131 atoms): 963 to 1,585 s each on 32 vCPUs (AMD EPYC, Intel Xeon).", "single points of a free atom or molecule in VASP, in several spin states (r²SCAN, r²SCAN+rVV10, PBEsol, RPBE) (1 atoms): 54 s on 16 vCPUs (AMD EPYC).", "r²SCAN relaxation in VASP, after an impact (130 atoms): 4,136 s on 32 vCPUs (Intel Xeon).", "single point in VASP (r²SCAN), 2 runs (130 atoms): 2,644 to 4,326 s each on 32 vCPUs (AMD EPYC, Intel Xeon).", "r²SCAN single point in VASP, with Bader's charges by critic2 (130 atoms): 938 s on 32 vCPUs (AMD EPYC)."]}